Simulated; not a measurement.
{"formula": "K2FeP2O7", "space_group": "P-42_1m", "property": "shifts of the vibrations at Γ with pressure", "method": {"name": "harmonic modes at Γ, from force constants by displacements in r²SCAN+U, in cells with 2% less and more volume, with the shape and atoms relaxed, in the same magnetic order", "program": "The DFT code, with our own scripts for the modes and their slopes", "known_error": "We haven't tested a magnet's slopes against measurement, but in 14 insulators without moments, half of 62 measured slopes, all under 10 cm⁻¹ per GPa, were met within 0.4."}, "notes": ["A Grüneisen parameter is −d ln ν/d ln V, and a slope is that times the frequency over the bulk modulus, both at zero pressure and 0 K.", "In our tests, two codes' Grüneisen parameters differed by up to 0.15 for lines above 170 cm⁻¹, and mostly by up to 0.4 for those from 90 to 150, and none under 90 was compared. For a line near 90 cm⁻¹ that pressure softens fast, they were −5.9 and −4.4.", "Polar modes are taken at their transverse frequencies.", "The remaining notes are on the crystal's structure and ground state.", "In our tests on oxides, the gap in r²SCAN with a U missed measured ones by 0.5 eV on average, and was about as often too wide as too narrow.", "r²SCAN+U can choose the wrong magnetic order, or give one to a crystal that really has none."], "caution": "The crystal's structure or ground state is in some doubt; see the notes after the results.", "values": {"highest_mode_slope_cm-1_per_GPa": 5.0, "highest_mode_gruneisen_parameter": 0.2, "least_gruneisen_parameter_of_modes_from_50_cm-1": -0.4, "modes": [{"frequency_cm-1": 67, "symmetry": "E", "allowed_in": "Raman and infrared", "gruneisen_parameter": 1.4, "slope_cm-1_per_GPa": 2.0, "kinetic_energy_and_motion": "O 69%"}, {"frequency_cm-1": 75, "symmetry": "B1", "allowed_in": "Raman", "gruneisen_parameter": -0.4, "slope_cm-1_per_GPa": -0.6, "kinetic_energy_and_motion": "K 69%"}, {"frequency_cm-1": 97, "symmetry": "B1", "allowed_in": "Raman", "gruneisen_parameter": 0.4, "slope_cm-1_per_GPa": 0.9, "kinetic_energy_and_motion": "Fe 66%, O 31%"}, {"frequency_cm-1": 105, "symmetry": "E", "allowed_in": "Raman and infrared", "gruneisen_parameter": 2.0, "slope_cm-1_per_GPa": 4.3, "kinetic_energy_and_motion": "K 46%, O 28%"}, {"frequency_cm-1": 113, "symmetry": "A2", "allowed_in": "neither Raman nor infrared", "gruneisen_parameter": 3.4, "slope_cm-1_per_GPa": 7.9, "kinetic_energy_and_motion": "O 48%, K 43%"}, {"frequency_cm-1": 114, "symmetry": "B1", "allowed_in": "Raman", "gruneisen_parameter": 1.9, "slope_cm-1_per_GPa": 4.5, "kinetic_energy_and_motion": "O 51%, K 27%"}, {"frequency_cm-1": 118, "symmetry": "E", "allowed_in": "Raman and infrared", "gruneisen_parameter": 0.7, "slope_cm-1_per_GPa": 1.7, "kinetic_energy_and_motion": "K 53%, O 31%, Fe 15%"}, {"frequency_cm-1": 120, "symmetry": "A2", "allowed_in": "neither Raman nor infrared", "gruneisen_parameter": -0.3, "slope_cm-1_per_GPa": -0.8, "kinetic_energy_and_motion": "K 57%, O 34%"}, {"frequency_cm-1": 121, "symmetry": "A1", "allowed_in": "Raman", "gruneisen_parameter": 1.3, "slope_cm-1_per_GPa": 3.2, "kinetic_energy_and_motion": "K 91%"}, {"frequency_cm-1": 123, "symmetry": "E", "allowed_in": "Raman and infrared", "gruneisen_parameter": 2.5, "slope_cm-1_per_GPa": 6.5, "kinetic_energy_and_motion": "K 52%, O 28%, P 17%"}, {"frequency_cm-1": 133, "symmetry": "A1", "allowed_in": "Raman", "gruneisen_parameter": 1.9, "slope_cm-1_per_GPa": 5.2, "kinetic_energy_and_motion": "O 51%, P 30%, K 19%; shifts P₂O₇ groups"}, {"frequency_cm-1": 136, "symmetry": "B2", "allowed_in": "Raman and infrared", "gruneisen_parameter": 0.4, "slope_cm-1_per_GPa": 1.2, "kinetic_energy_and_motion": "Fe 59%, K 31%"}, {"frequency_cm-1": 136, "symmetry": "E", "allowed_in": "Raman and infrared", "gruneisen_parameter": 1.5, "slope_cm-1_per_GPa": 4.4, "kinetic_energy_and_motion": "O 55%, K 31%"}, {"frequency_cm-1": 148, "symmetry": "E", "allowed_in": "Raman and infrared", "gruneisen_parameter": 0.6, "slope_cm-1_per_GPa": 1.8, "kinetic_energy_and_motion": "O 62%, Fe 26%"}, {"frequency_cm-1": 150, "symmetry": "A1", "allowed_in": "Raman", "gruneisen_parameter": 2.8, "slope_cm-1_per_GPa": 8.6, "kinetic_energy_and_motion": "K 73%, O 18%"}, {"frequency_cm-1": 162, "symmetry": "B2", "allowed_in": "Raman and infrared", "gruneisen_parameter": 1.4, "slope_cm-1_per_GPa": 4.9, "kinetic_energy_and_motion": "K 59%, Fe 16%, O 15%"}, {"frequency_cm-1": 167, "symmetry": "E", "allowed_in": "Raman and infrared", "gruneisen_parameter": 3.3, "slope_cm-1_per_GPa": 11.6, "kinetic_energy_and_motion": "K 75%, O 20%"}, {"frequency_cm-1": 182, "symmetry": "B2", "allowed_in": "Raman and infrared", "gruneisen_parameter": 2.96, "slope_cm-1_per_GPa": 11.2, "kinetic_energy_and_motion": "K 79%"}, {"frequency_cm-1": 199, "symmetry": "B2", "allowed_in": "Raman and infrared", "gruneisen_parameter": 0.97, "slope_cm-1_per_GPa": 4.0, "kinetic_energy_and_motion": "O 85%; bends P₂O₇ groups"}, {"frequency_cm-1": 205, "symmetry": "A1", "allowed_in": "Raman", "gruneisen_parameter": 1.62, "slope_cm-1_per_GPa": 6.9, "kinetic_energy_and_motion": "O 77%, K 16%; bends P₂O₇ groups"}, {"frequency_cm-1": 218, "symmetry": "A2", "allowed_in": "neither Raman nor infrared", "gruneisen_parameter": 0.96, "slope_cm-1_per_GPa": 4.4, "kinetic_energy_and_motion": "O 99%; bends P₂O₇ groups"}, {"frequency_cm-1": 235, "symmetry": "B1", "allowed_in": "Raman", "gruneisen_parameter": 0.92, "slope_cm-1_per_GPa": 4.5, "kinetic_energy_and_motion": "O 90%"}, {"frequency_cm-1": 267, "symmetry": "E", "allowed_in": "Raman and infrared", "gruneisen_parameter": 0.82, "slope_cm-1_per_GPa": 4.5, "kinetic_energy_and_motion": "Fe 64%, O 26%"}, {"frequency_cm-1": 307, "symmetry": "E", "allowed_in": "Raman and infrared", "gruneisen_parameter": 0.57, "slope_cm-1_per_GPa": 3.6, "kinetic_energy_and_motion": "O 90%; bends P₂O₇ groups"}, {"frequency_cm-1": 312, "symmetry": "A1", "allowed_in": "Raman", "gruneisen_parameter": 0.53, "slope_cm-1_per_GPa": 3.4, "kinetic_energy_and_motion": "O 90%; bends P₂O₇ groups"}, {"frequency_cm-1": 327, "symmetry": "E", "allowed_in": "Raman and infrared", "gruneisen_parameter": 0.82, "slope_cm-1_per_GPa": 5.6, "kinetic_energy_and_motion": "O 68%, Fe 27%"}, {"frequency_cm-1": 336, "symmetry": "B2", "allowed_in": "Raman and infrared", "gruneisen_parameter": 0.43, "slope_cm-1_per_GPa": 3.0, "kinetic_energy_and_motion": "O 85%; bends P₂O₇ groups"}, {"frequency_cm-1": 401, "symmetry": "B1", "allowed_in": "Raman", "gruneisen_parameter": 0.79, "slope_cm-1_per_GPa": 6.6, "kinetic_energy_and_motion": "O 91%; bends P₂O₇ groups"}, {"frequency_cm-1": 449, "symmetry": "A2", "allowed_in": "neither Raman nor infrared", "gruneisen_parameter": 0.74, "slope_cm-1_per_GPa": 6.9, "kinetic_energy_and_motion": "O 85%, P 15%; bends P₂O₇ groups"}, {"frequency_cm-1": 455, "symmetry": "E", "allowed_in": "Raman and infrared", "gruneisen_parameter": 0.64, "slope_cm-1_per_GPa": 6.1, "kinetic_energy_and_motion": "O 92%; bends P₂O₇ groups"}, {"frequency_cm-1": 482, "symmetry": "B2", "allowed_in": "Raman and infrared", "gruneisen_parameter": 0.4, "slope_cm-1_per_GPa": 4.0, "kinetic_energy_and_motion": "O 98%; bends P₂O₇ groups"}, {"frequency_cm-1": 490, "symmetry": "A1", "allowed_in": "Raman", "gruneisen_parameter": 0.39, "slope_cm-1_per_GPa": 3.9, "kinetic_energy_and_motion": "O 100%; bends P₂O₇ groups"}, {"frequency_cm-1": 499, "symmetry": "B1", "allowed_in": "Raman", "gruneisen_parameter": 0.06, "slope_cm-1_per_GPa": 0.6, "kinetic_energy_and_motion": "O 64%, P 35%; bends P₂O₇ groups"}, {"frequency_cm-1": 507, "symmetry": "A2", "allowed_in": "neither Raman nor infrared", "gruneisen_parameter": 0.1, "slope_cm-1_per_GPa": 1.0, "kinetic_energy_and_motion": "O 76%, P 24%; bends P₂O₇ groups"}, {"frequency_cm-1": 513, "symmetry": "E", "allowed_in": "Raman and infrared", "gruneisen_parameter": 0.13, "slope_cm-1_per_GPa": 1.4, "kinetic_energy_and_motion": "O 55%, P 42%; bends P₂O₇ groups"}, {"frequency_cm-1": 554, "symmetry": "E", "allowed_in": "Raman and infrared", "gruneisen_parameter": 0.2, "slope_cm-1_per_GPa": 2.3, "kinetic_energy_and_motion": "O 71%, P 25%; bends P₂O₇ groups"}, {"frequency_cm-1": 588, "symmetry": "E", "allowed_in": "Raman and infrared", "gruneisen_parameter": 0.46, "slope_cm-1_per_GPa": 5.6, "kinetic_energy_and_motion": "O 79%, P 17%; bends P₂O₇ groups"}, {"frequency_cm-1": 617, "symmetry": "A1", "allowed_in": "Raman", "gruneisen_parameter": 0.29, "slope_cm-1_per_GPa": 3.8, "kinetic_energy_and_motion": "O 73%, P 27%; bends P₂O₇ groups"}, {"frequency_cm-1": 617, "symmetry": "B2", "allowed_in": "Raman and infrared", "gruneisen_parameter": 0.27, "slope_cm-1_per_GPa": 3.4, "kinetic_energy_and_motion": "O 78%, P 21%; bends P₂O₇ groups"}, {"frequency_cm-1": 681, "symmetry": "A1", "allowed_in": "Raman", "gruneisen_parameter": 0.24, "slope_cm-1_per_GPa": 3.5, "kinetic_energy_and_motion": "P 55%, O 45%; stretches P–O symmetrically"}, {"frequency_cm-1": 694, "symmetry": "B2", "allowed_in": "Raman and infrared", "gruneisen_parameter": 0.25, "slope_cm-1_per_GPa": 3.6, "kinetic_energy_and_motion": "P 56%, O 44%; stretches P–O symmetrically"}, {"frequency_cm-1": 898, "symmetry": "E", "allowed_in": "Raman and infrared", "gruneisen_parameter": 0.46, "slope_cm-1_per_GPa": 8.5, "kinetic_energy_and_motion": "O 80%, P 20%; stretches P–O"}, {"frequency_cm-1": 1011, "symmetry": "E", "allowed_in": "Raman and infrared", "gruneisen_parameter": 0.37, "slope_cm-1_per_GPa": 7.8, "kinetic_energy_and_motion": "O 98%; stretches P–O"}, {"frequency_cm-1": 1019, "symmetry": "B2", "allowed_in": "Raman and infrared", "gruneisen_parameter": 0.23, "slope_cm-1_per_GPa": 5.0, "kinetic_energy_and_motion": "O 81%, P 19%; stretches P–O symmetrically"}, {"frequency_cm-1": 1025, "symmetry": "A1", "allowed_in": "Raman", "gruneisen_parameter": 0.22, "slope_cm-1_per_GPa": 4.8, "kinetic_energy_and_motion": "O 83%, P 17%; stretches P–O symmetrically"}, {"frequency_cm-1": 1027, "symmetry": "B1", "allowed_in": "Raman", "gruneisen_parameter": 0.29, "slope_cm-1_per_GPa": 6.1, "kinetic_energy_and_motion": "O 58%, P 42%; stretches P–O antisymmetrically"}, {"frequency_cm-1": 1046, "symmetry": "E", "allowed_in": "Raman and infrared", "gruneisen_parameter": 0.27, "slope_cm-1_per_GPa": 5.8, "kinetic_energy_and_motion": "O 56%, P 44%; stretches P–O antisymmetrically"}, {"frequency_cm-1": 1128, "symmetry": "A2", "allowed_in": "neither Raman nor infrared", "gruneisen_parameter": 0.24, "slope_cm-1_per_GPa": 5.6, "kinetic_energy_and_motion": "O 58%, P 42%; stretches P–O antisymmetrically"}, {"frequency_cm-1": 1168, "symmetry": "E", "allowed_in": "Raman and infrared", "gruneisen_parameter": 0.24, "slope_cm-1_per_GPa": 5.7, "kinetic_energy_and_motion": "O 57%, P 43%; stretches P–O antisymmetrically"}, {"frequency_cm-1": 1185, "symmetry": "A1", "allowed_in": "Raman", "gruneisen_parameter": 0.21, "slope_cm-1_per_GPa": 5.1, "kinetic_energy_and_motion": "O 57%, P 43%; stretches P–O antisymmetrically"}, {"frequency_cm-1": 1185, "symmetry": "B2", "allowed_in": "Raman and infrared", "gruneisen_parameter": 0.2, "slope_cm-1_per_GPa": 5.0, "kinetic_energy_and_motion": "O 56%, P 44%; stretches P–O antisymmetrically"}], "bulk_modulus_GPa": 48, "percent_change_of_axes_for_1_percent_of_volume": {"a": 0.2, "c": 0.61}}, "structure": {"cell": {"a": 8.118, "c": 5.511}, "sites": [["K", "4e", 0.1656, 0.6656, 0.4897], ["Fe", "2a", 0, 0, 0], ["P", "4e", 0.3665, 0.8665, 0.0389], ["O", "2c", 0, 0.5, 0.863], ["O", "4e", 0.3643, 0.8643, 0.7675], ["O", "8f", 0.0763, 0.2068, 0.8385]], "relaxed_in": "r²SCAN+U (U = 2.5 eV on Fe)", "starting_structure": "a measured one from the Crystallography Open Database"}, "ground_state": {"method": "r²SCAN+U", "program": "dft", "energy_above_hull_meV_per_atom": 0, "magnetic_order": "antiferromagnetic"}, "notes_on_the_results": {"notes": ["A separate calculation of its harmonic spectrum, by frozen waves, found no imaginary mode at its own wavevectors.", "The remaining notes are on the crystal's structure and ground state.", "Learned potentials relaxed some other structures of this formula and put them higher, and DFT didn't calculate them, so one may still be lower."]}, "run_times": {"this_property": ["r²SCAN+U relaxation in a fixed cell, 5 runs (24 atoms, 175 k-points, spin-polarised): from 36 s (1 step) to 95 s (6 steps) on 16 vCPUs (AMD EPYC), summing to 5.6 min.", "r²SCAN+U finite-difference Γ-point phonons with their ground state, 3 runs (24 atoms, 24 k-points, spin-polarised): 4.3 to 11 min each on 16 vCPUs, summing to 25 min.", "Together these used 8.1 vCPU-hours."]}}